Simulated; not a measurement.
{"formula": "La2Ag2Ga3", "space_group": "C2/m", "property": "orbital make-up of the electronic states", "method": {"name": "r²SCAN, with Löwdin's projections of the states", "program": "our DFT code", "known_error": "In our tests on 61 crystals, our DFT code and VASP agreed within 0.05 eV on a centre and 1 point on a share nine times in ten, but another choice of orbitals often changes a share by 10 to 60% of itself, and typically moves a centre by 0.1 eV, or by 0.3 for an early metal's d and 0.7 for a metal's p."}, "notes": ["Our DFT code projects the states on free atoms' orbitals, made orthogonal by Löwdin's method, and our own script averages over energy, so counts and shares are approximate.", "A shell's centre is the mean energy of the middle 80% of its filled states, over all its element's atoms, and its marks are the means around their 10% and 90% points. Its count includes its share of the bonds, so a formally empty shell has one too.", "Energies are from the Fermi level, and states are counted down to −12 eV, or −17 for La 5d, Ga 4s and Ga 4p. A shell may have gaps between its marks, so its centre is a mean and needn't be a level. Weight in a distant band can pull a mark far out, and the centre too.", "Densities of states are of both spins, and are converged to about 5%, except beside narrow peaks and in dips. Those at the Fermi level are averaged over about 0.1 eV, so beside a steep edge they take in its tail.", "The rest of the states lies in shells that aren't named, such as most elements' outer s, or in no orbital, as between the atoms. Most metals' empty p shells aren't projected on, so their neighbours' counts and shares take in part of that weight.", "The d shell of La is wide enough to take in part of the neighbours' states, so its weight in the filled states and at the Fermi level can be too high.", "The f shell of La is empty in the free atom, so its count is mixed in from other states, and its weight in the filled states and at the Fermi level depends much on the projection."], "structure": {"cell": {"a": 10.856, "b": 4.628, "c": 6.703, "beta": 111.78}, "sites": [["La", "4i", 0.345, 0, 0.2263], ["Ag", "4i", 0.3501, 0, 0.7327], ["Ga", "2a", 0, 0, 0], ["Ga", "4i", 0.0888, 0, 0.4175]], "relaxed_in": "r²SCAN", "starting_structure": "a calculated one from the Alexandria database"}, "values": {"filled_shells": {"La 5d": {"electrons_per_atom": 2.2, "centre_eV": -1.94, "lower_mark_eV": -6.2, "upper_mark_eV": -0.2}, "La 4f": {"electrons_per_atom": 0.1, "centre_eV": -1.6, "lower_mark_eV": -5.3, "upper_mark_eV": -0.2}, "Ag 4d": {"electrons_per_atom": 9.7, "centre_eV": -5.18, "lower_mark_eV": -5.7, "upper_mark_eV": -4.4}, "Ga 4s": {"electrons_per_atom": 1.1, "centre_eV": -6.42, "lower_mark_eV": -8.5, "upper_mark_eV": -2.1}, "Ga 4p": {"electrons_per_atom": 2.3, "centre_eV": -2.52, "lower_mark_eV": -6.4, "upper_mark_eV": -0.4}}, "states_at_the_fermi_level_per_eV_per_atom": 0.57, "mean_states_per_eV_per_atom_in_ranges_from_the_fermi_level": {"−1.5 to 0 eV": 0.62, "−0.3 to 0 eV": 0.62, "0 to 0.3 eV": 0.5, "0 to 1.5 eV": 0.48}, "shares_at_the_fermi_level_percent": {"La 5d": 42, "Ga 4p": 37, "La 4f": 5, "Ag 4d": 4, "Ga 4s": 3, "the rest": 9}, "states_at_the_fermi_level_per_eV_per_atom_of_its_element": {"La 5d": 0.84, "La 4f": 0.095, "Ag 4d": 0.075, "Ga 4s": 0.035, "Ga 4p": 0.5}}, "ground_state": {"method": "r²SCAN", "program": "our DFT code", "energy_above_hull_meV_per_atom": 132, "magnetic_order": "none"}, "notes_on_the_results": {"notes": ["Within 1.5 eV of the Fermi level the density of states, per eV and atom and averaged over about 0.1 eV, is highest (0.74) at −1.05 eV. It stays above half of that from −1.63 to +1.33 eV, which reaches beyond those 1.5 eV. Within 1.5 eV of the Fermi level it is lowest (0.35) at +1.35 eV."]}, "run_times": {"this_property": ["Our DFT code, r²SCAN single point with density of states (7 atoms, 486 k-points, 2,816-point k-mesh for the density of states): 72 s on 16 vCPUs (Intel Xeon)."]}}